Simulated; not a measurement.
{"material": "amorphous Ti₆₅Hf₂₅Y₁₀ oxide", "family": "amorphous high-κ oxides", "design": {"base": "Ti", "second": "Hf", "second_percent": 25, "third": "Y", "third_percent": 10, "fourth": null, "fourth_percent": 0, "nitrogen": 0}, "nominal_atomic_percent": {"Hf": 8.47, "O": 66.1, "Ti": 22.03, "Y": 3.39}, "method": "One cell of this glass, which learned potentials quenched from the melt and DFT then relaxed. One cell's values scatter about the glass's. Springs kept the hot anions from pairing. So fast a quench leaves more disorder than a real glass has, and the composition may really crystallise or unmix. VASP then calculated the cells in r²SCAN+rVV10 at one k-point, without spin. A learned potential proposes how the ions follow a strain or a field, and directions in which it slides are pinned. That can leave one cell's modulus a fifth too high. The moduli are Voigt's averages, an upper bound. Neighbours are counted within 1.32 times the cation's usual distance to its three nearest anions, and their means are over the cations. The mean bond length averages each kind of bond's median. The formation energy is from the elements' crystals and molecules, with no correction. The electrons' responses are plain r²SCAN's. The spectrum is of independent electrons on a finer mesh, with the empty bands raised by HSE06's shift. Tauc's line is fitted where α is 30,000 to 200,000 per cm, and no gap is given where it ends well below the cells' lowest transitions. The index is at 633 nm, from ε∞ in a finite field, with that spectrum's dispersion.", "check_against_measurements": {"summary": "Against measurements on dense films and bulk glasses of oxides and oxynitrides, this method's mean error, and its root-mean-square error in a change, were: density 1% low and 5% (45 cases); Young's modulus 18% low and 21% (29 cases); index 1% high and 3% (34 cases); dielectric constant κ 3% low and 37% (76 cases); Tauc gap 13% low and 23% (31 cases, and 1 with no value). Over amorphous materials of all sorts, they were 1% high and 2% for 50 bond lengths, and 1% high and 13% for 53 coordination numbers. No formation energy or thermal conductivity was compared.", "properties": {"density": {"bar": "met", "least_change_taken_as_resolved": "12%"}, "Young's modulus": {"bar": "missed, with an error in a change of 21% (23% among films), against a bar of 11% and 64% for predicting no change", "least_change_taken_as_resolved": "26%"}, "refractive index": {"bar": "missed, with an error in a change of 4.1% among films, against a bar of 3.5% and 19% for predicting no change", "least_change_taken_as_resolved": "7%"}, "dielectric constant κ": {"bar": "missed, with an error in a change of 37% (45% among films), against a bar of 15% and 90% for predicting no change", "least_change_taken_as_resolved": "57%"}, "Tauc gap": {"bar": "missed, with an error in a change of 23%, against a bar of 9% and 39% for predicting no change", "least_change_taken_as_resolved": "26%"}, "mean bond length": {"bar": "missed, with an error in a change of 2.7% among films, against a bar of 2% and 22% for predicting no change", "least_change_taken_as_resolved": "4%"}, "mean coordination number": {"bar": "missed, with an error in a change of 13% (15% among films), against a bar of 10% and 69% for predicting no change", "least_change_taken_as_resolved": "17%"}}}, "atoms_in_the_cell": {"Hf": 9, "O": 68, "Ti": 22, "Y": 4}, "density_g_per_cm3": 5.857, "youngs_modulus_gpa": 128.189, "mean_coordination": 6.286, "mean_bond_length_angstrom": 2.057, "formation_energy_ev_per_atom": -3.495, "static_dielectric_constant": 28.855, "refractive_index": 2.325, "tauc_gap_ev": 4.133, "bulk_modulus_gpa": 117.179, "shear_modulus_gpa": 48.642, "electronic_dielectric_constant": 5.136, "hse06_gap_between_levels_at_gamma_ev": 4.204, "failures": [], "structure_from_the_learned_potential": {"cubic_cell_side_angstrom": 10.53, "positions_angstrom": {"Hf": [[4.104, 0.514, 7.111], [8.121, 7.208, 5.3], [5.613, 8.822, 10.431], [4.187, 1.658, 4.047], [8.024, 0.792, 5.499], [5.356, 3.621, 6.595], [1.549, 8.395, 6.171], [7.081, 9.711, 2.861], [1.481, 4.726, 7.57]], "O": [[2.262, 5.807, 1.344], [9.006, 3.706, 0.364], [4.873, 6.29, 2.979], [4.242, 7.208, 9.962], [8.053, 7.849, 3.341], [2.85, 8.528, 2.04], [9.588, 1.078, 10.494], [6.827, 4.336, 2.263], [10.443, 6.573, 0.105], [2.843, 3.133, 3.357], [3.542, 3.805, 0.117], [0.651, 10.328, 2.06], [6.792, 5.991, 4.369], [1.586, 6.298, 6.241], [5.214, 5.108, 8.253], [0.684, 10.136, 7.023], [3.752, 9.559, 10.067], [9.201, 5.452, 5.215], [3.909, 10.434, 5.175], [4.362, 5.254, 5.717], [8.954, 8.347, 9.843], [5.997, 10.35, 7.207], [3.971, 2.231, 6.004], [5.579, 3.286, 4.477], [6.425, 0.787, 4.118], [0.019, 2.455, 2.568], [9.145, 0.037, 3.791], [1.628, 1.559, 4.996], [1.034, 3.383, 10.36], [5.183, 2.305, 2.251], [7.728, 1.424, 1.993], [2.402, 6.177, 8.829], [3.301, 0.328, 2.691], [5.527, 5.298, 0.397], [7.894, 9.271, 5.655], [6.406, 8.062, 8.768], [7.768, 5.681, 9.387], [7.022, 2.197, 6.595], [9.735, 1.572, 6.146], [5.408, 8.72, 3.716], [0.066, 7.657, 2.338], [6.175, 7.379, 6.311], [1.517, 8.689, 10.36], [8.776, 9.568, 1.587], [6.526, 2.78, 10.292], [10.32, 7.73, 5.039], [2.487, 1.226, 8.027], [3.119, 8.939, 7.503], [8.315, 2.741, 4.437], [3.049, 3.77, 8.304], [3.813, 1.368, 0.23], [8.448, 7.316, 7.401], [5.67, 10.216, 1.514], [8.4, 10.513, 7.967], [0.758, 3.977, 5.709], [8.396, 2.69, 8.552], [7.122, 4.862, 6.76], [10.134, 5.137, 8.155], [0.811, 4.921, 3.399], [8.378, 5.968, 1.499], [0.518, 7.881, 8.103], [5.169, 2.089, 8.175], [6.771, 7.897, 1.283], [6.386, 0.197, 9.787], [0.48, 2.74, 8.001], [1.542, 0.775, 10.298], [1.507, 9.429, 4.393], [3.3, 7.761, 4.967]], "Ti": [[3.646, 9.173, 3.736], [7.192, 4.518, 0.255], [5.617, 1.406, 0.675], [0.001, 9.286, 3.416], [9.536, 0.98, 1.88], [2.827, 8.078, 9.1], [6.765, 6.341, 2.587], [8.941, 7.734, 1.085], [0.942, 1.378, 6.689], [2.551, 2.406, 9.676], [9.735, 6.828, 8.832], [0.368, 5.836, 4.882], [4.941, 6.702, 4.929], [7.312, 9.119, 7.493], [1.6, 7.426, 1.275], [6.716, 6.205, 7.939], [6.902, 1.498, 8.506], [2.602, 10.374, 0.915], [9.864, 2.69, 9.661], [6.956, 2.75, 3.309], [3.95, 5.247, 9.586], [1.145, 3.005, 3.974]], "Y": [[0.114, 4.721, 1.347], [8.969, 3.643, 6.568], [10.421, 9.914, 9.18], [4.212, 4.431, 2.127]]}}, "structure_relaxed_by_dft": {"cubic_cell_side_angstrom": 10.517, "positions_angstrom": {"Hf": [[4.108, 0.482, 7.108], [8.121, 7.205, 5.29], [5.593, 8.808, 10.428], [4.177, 1.652, 4.049], [8.001, 0.779, 5.502], [5.335, 3.61, 6.606], [1.549, 8.371, 6.16], [7.064, 9.703, 2.862], [1.489, 4.713, 7.563]], "O": [[2.258, 5.8, 1.347], [8.99, 3.695, 0.376], [4.861, 6.281, 2.98], [4.222, 7.206, 9.965], [8.054, 7.854, 3.331], [2.869, 8.517, 2.018], [9.574, 1.089, 10.471], [6.8, 4.338, 2.263], [10.425, 6.572, 0.095], [2.844, 3.136, 3.353], [3.541, 3.791, 0.117], [0.636, 10.312, 2.053], [6.777, 6.001, 4.368], [1.579, 6.285, 6.238], [5.211, 5.112, 8.246], [0.69, 10.114, 6.999], [3.742, 9.559, 10.033], [9.183, 5.444, 5.21], [3.908, 10.402, 5.17], [4.333, 5.234, 5.724], [8.943, 8.351, 9.821], [6.026, 10.359, 7.18], [3.997, 2.2, 6.005], [5.571, 3.286, 4.48], [6.409, 0.786, 4.122], [0.024, 2.444, 2.559], [9.117, 0.026, 3.79], [1.646, 1.564, 4.987], [1.036, 3.415, 10.314], [5.173, 2.292, 2.261], [7.703, 1.419, 1.993], [2.393, 6.156, 8.83], [3.295, 0.328, 2.692], [5.52, 5.304, 0.394], [7.897, 9.253, 5.67], [6.391, 8.059, 8.763], [7.771, 5.688, 9.379], [7.014, 2.203, 6.595], [9.724, 1.555, 6.139], [5.408, 8.706, 3.704], [0.059, 7.658, 2.322], [6.162, 7.361, 6.316], [1.51, 8.698, 10.35], [8.747, 9.575, 1.56], [6.519, 2.787, 10.295], [10.308, 7.712, 5.027], [2.495, 1.215, 8.016], [3.12, 8.922, 7.489], [8.308, 2.733, 4.434], [3.072, 3.759, 8.274], [3.809, 1.358, 0.238], [8.442, 7.311, 7.394], [5.659, 10.197, 1.508], [8.401, 0.002, 7.968], [0.755, 3.969, 5.699], [8.388, 2.702, 8.543], [7.107, 4.856, 6.747], [10.122, 5.132, 8.133], [0.805, 4.91, 3.392], [8.359, 5.961, 1.497], [0.533, 7.871, 8.1], [5.16, 2.07, 8.189], [6.775, 7.882, 1.273], [6.368, 0.186, 9.773], [0.486, 2.729, 7.983], [1.533, 0.795, 10.29], [1.51, 9.414, 4.386], [3.3, 7.745, 4.961]], "Ti": [[3.643, 9.157, 3.731], [7.195, 4.53, 0.263], [5.617, 1.409, 0.679], [10.516, 9.279, 3.427], [9.508, 0.97, 1.856], [2.809, 8.067, 9.089], [6.748, 6.349, 2.582], [8.918, 7.738, 1.076], [0.943, 1.369, 6.673], [2.556, 2.397, 9.659], [9.726, 6.815, 8.819], [0.366, 5.816, 4.879], [4.931, 6.677, 4.934], [7.32, 9.108, 7.513], [1.597, 7.427, 1.27], [6.708, 6.196, 7.922], [6.9, 1.494, 8.498], [2.601, 10.368, 0.915], [9.852, 2.704, 9.642], [6.942, 2.756, 3.316], [3.947, 5.243, 9.577], [1.144, 2.998, 3.96]], "Y": [[0.115, 4.723, 1.339], [8.955, 3.632, 6.546], [10.411, 9.917, 9.157], [4.209, 4.418, 2.126]]}}, "run_times": ["melt and quench on the learned potential PET-MAD-S 1.6, 6 runs (98 to 103 atoms): 6,197 to 7,615 s each on 4 vCPUs (AMD EPYC).", "r²SCAN+rVV10 relaxation in VASP, 6 runs (98 to 103 atoms): 398 to 3,695 s each on 16 vCPUs (AMD EPYC).", "r²SCAN response to a field in VASP, 4 runs (98 to 103 atoms): 988 to 2,377 s each on 16 vCPUs (AMD EPYC, Intel Xeon).", "r²SCAN+rVV10 force constants in VASP, 4 runs (98 to 103 atoms): 814 to 1,060 s each on 16 vCPUs (AMD EPYC, Intel Xeon).", "r²SCAN+rVV10 elastic constants in VASP, 6 runs (98 to 103 atoms): 903 to 3,567 s each on 16 vCPUs (AMD EPYC, Intel Xeon).", "HSE06 levels in VASP, 4 runs (98 to 103 atoms): 226 to 320 s each on 16 vCPUs (AMD EPYC, Intel Xeon).", "r²SCAN optical spectrum in VASP, 4 runs (98 to 103 atoms): 550 to 1,227 s each on 16 vCPUs (AMD EPYC, Intel Xeon)."]}